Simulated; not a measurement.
{"material": "amorphous As₃₅Te₅₃S₁₂", "nominal_atomic_percent": {"As": 35.0, "S": 12.0, "Te": 53.0}, "how_its_cells_were_made": "A learned potential (a NEP) cooled 6 melts of about 100 atoms (starting temperature 1200 K) at 0.7 K/ps, under 0.3 GPa, and another, PET-MAD, annealed them. VASP, in r²SCAN+rVV10 without spin, then relaxed each glass's atoms and volume at 0 K. The melts were cooled under a load, which was chosen to bring six trial glasses near their measured densities. So fast a quench leaves more disorder than a real glass has, and the composition may really crystallise or unmix.", "cells": 6, "density": {"method": "The volume that VASP's r²SCAN+rVV10 gave after the learned potential's quench.", "known_error": "It was about 4% under the measured density in 32 chalcogenide glasses and films.", "g_per_cm3": 5.07}, "thermal_conductivity": {"method": "Calculated by the harmonic theory of Allen and Feldman, in r²SCAN+rVV10 without spin, by our plane-wave PAW DFT code. That relaxed each cell's atoms again at its volume, to 0.003 eV/Å, and found its force constants by perturbation theory, at 300 eV and Γ. They were interpolated to 4×4×4 wavevectors, with the long-ranged forces of the Born charges. Those forces are left out in cells 2, 4 and 6, where the filled and empty levels at that k-point, which may be a defect's, lie within 0.5 eV, and the levels there are smeared by 0.05 eV. A mode's diffusivity sums its couplings to the others by the heat flux, and we gave that sum's delta function a Gaussian's standard deviation of 0.31 to 0.34 meV, which is four spacings of the lower half of the modes. The modes have Bose–Einstein statistics, and the structure is frozen at every temperature. Anharmonicity, the long free paths of sound waves, any electrons' heat and a film's interfaces are left out.", "known_error": "It usually reads low, and it failed its check on changes. For about 35 chalcogenide glasses and films at room temperature, it gave a median of about 0.75 of the measured value, and 0.6 to 1.15 for eight in ten. Most bulk selenides read about 0.7, as did Ge₂Sb₂Te₅, the best-measured film, while one laboratory's films and two Te-rich glasses mostly read high. It followed the changes among bulk Ge–Ga–Se glasses, but among like tellurides it did worse than assuming none. Other temperatures are unchecked, and many such glasses soften or crystallise below 600 K.", "numerical_tests": "In tests on about ten chalcogenide cells, another k-point moved the value at 300 K by up to 4%, and the recommended 500 eV by about 1% at most. Leaving out the Born charges' forces lowered it by 2 to 6%. VASP's force constants, with our own sum, gave 7% more in one cell. Twice the atoms moved GeSe₂'s by −1 ± 3%.", "at_300_k_w_per_m_k": 0.131, "its_standard_error_over_the_cells": 0.002, "by_cell_at_300_k_w_per_m_k": {"1": 0.127, "2": 0.138, "3": 0.129, "4": 0.125, "5": 0.139, "6": 0.13}, "thermal_diffusivity_at_300_k_mm2_per_s": 0.106, "by_temperature_w_per_m_k": {"100 K": 0.123, "150 K": 0.128, "200 K": 0.13, "250 K": 0.131, "300 K": 0.131, "400 K": 0.132, "500 K": 0.132, "600 K": 0.132}}, "minimum_thermal_conductivity": {"method": "Cahill and Pohl's formula, for comparison, with the speeds of sound from Voigt's averages of VASP's r²SCAN+rVV10 elastic constants. For those a learned potential proposed how the ions follow a strain.", "known_error": "It reads high. For about 35 chalcogenides, the value at 300 K was a median 1.3 times the measured one, and 1.1 to 2.1 for eight in ten. Such cells' Young's moduli average about 14% under the measured ones, so the speeds are probably a little low.", "longitudinal_and_transverse_speeds_km_per_s": [2.23, 1.17], "at_300_k_w_per_m_k": 0.25, "at_high_temperature_w_per_m_k": 0.25}, "thermodynamics": {"method": "Our harmonic sums over the same r²SCAN+rVV10 modes of our DFT code, at constant volume.", "known_error": "They weren't checked against measurements. They leave out anharmonicity, expansion, the glass transition and the configurational entropy.", "heat_capacity_j_per_g_k": {"100 K": 0.192, "150 K": 0.22, "200 K": 0.234, "250 K": 0.241, "300 K": 0.245, "400 K": 0.249, "500 K": 0.251, "600 K": 0.253}, "vibrational_entropy_at_300_k_j_per_k_and_mole_of_atoms": 45.3, "zero_point_energy_mev_per_atom": 23.0}, "vibrations": {"method": "Our sums over the same harmonic r²SCAN+rVV10 modes and Allen–Feldman diffusivities of our DFT code, with the cells pooled. A participation ratio is 1 where all atoms share a mode's energy equally.", "known_error": "They weren't checked against measurements. In four cells of various glasses, VASP's wavenumbers agreed within about 5 cm⁻¹ (root mean square). So small a cell describes the lowest band poorly, and overstates a localised mode's participation ratio.", "columns": ["per cent of the modes", "their mean diffusivity in mm²/s", "per cent of the conductivity at 300 K", "their mean participation ratio at Γ", "per cent of the infrared intensity at Γ, by the Born charges of cells 1, 3 and 5"], "by_wavenumber_per_cm": {"0 to 50": [21.4, 0.269, 56.6, 0.42, 8.0], "50 to 100": [29.3, 0.119, 34.1, 0.38, 16.8], "100 to 150": [13.7, 0.034, 4.5, 0.16, 17.7], "150 to 200": [18.7, 0.023, 4.0, 0.13, 19.8], "200 to 250": [9.1, 0.007, 0.6, 0.06, 4.7], "250 to 300": [1.3, 0.007, 0.1, 0.03, 12.1], "300 to 350": [4.1, 0.005, 0.2, 0.03, 14.1], "350 to 400": [2.2, 0.002, 0.0, 0.03, 6.8], "400 to 450": [0.1, 0.0, 0.0, 0.02, 0.0]}}, "dielectric_response": {"method": "Perturbation theory in r²SCAN+rVV10 by our DFT code, on one shifted k-point, with the ions' part from the harmonic modes at Γ. One soft mode can dominate that part in a cell, so these are medians over cells 1, 3 and 5.", "known_error": "These weren't checked against measurements, and defect levels in a quenched cell's gap can inflate them. In 99 chalcogenide cells the electronic constant was a median 6% above that of a method in VASP, and the static one 9%. In cells 1, 3 and 5, the program warned that the k-points may be too few for this response.", "electronic_dielectric_constant": 14.5, "static_dielectric_constant": 29.7, "mean_born_charges_e": {"As": 1.35, "S": -1.64, "Te": -0.44}}, "run_times": ["r²SCAN+rVV10 relaxation, perturbation theory with a field and Allen–Feldman sums in our DFT code, 3 runs (98 atoms): 1,012 to 1,108 s each on 16 vCPUs (AMD EPYC).", "r²SCAN+rVV10 relaxation, perturbation theory and Allen–Feldman sums in our DFT code, 3 runs (102 atoms): 2,561 to 2,904 s each on 16 vCPUs (AMD EPYC)."]}